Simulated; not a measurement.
{"step": "Ir(EtCp)(CO)* → Ir(EtCp)* + CO*", "abbreviations": {"EtCp": "ethylcyclopentadienyl, C7H9"}, "face": "Ir(111)", "about": "Part of a network of reactions for the thermal atomic layer deposition of Ir on itself. The slab was cut from the crystal at rev-vdW-DF2's lattice (a = 3.859 Å), and is 11.1 Å thick, with its lowest 67% of atoms held. In rev-vdW-DF2's tests of this slab with Cl, CO and an adatom, a finer k-mesh than the energies' moved an energy of adsorption by up to 0.02 eV (1.0%), a wider cell (where the site was the same) by 0.05 eV (2.3%), and more held layers by 0.06 eV (2.9%), where the percentages are of those energies' mean size.", "method": "Plane-wave PAW DFT in our DFT code. rev-vdW-DF2 made the structures and vibrations, from starts that learned potentials proposed, and r²SCAN+rVV10, optB88-vdW and RPBE are single points on those structures. optB88-vdW is close kin to rev-vdW-DF2, so their agreement shows little, and RPBE has no dispersion, so it binds large fragments too weakly. A star marks what is adsorbed. Each fragment is alone in its cell on a clean face, where a film that grows is crowded and rough. Energies are electronic, with no zero-point energy unless they say so. The slab is Ir150, with its lowest 100 atoms held, in a cell of 1.61 nm² by 30 Å, with a dipole correction. Its k-mesh is 2×2 shifted for structures and 3×3 shifted for energies, which are extrapolated from a Gaussian smearing of 0.2 eV. Each energy had a search for lower electronic states. rev-vdW-DF2's also tested for a magnet, and the other methods have spin only where it found one. Wavenumbers are with the slab held still, so by the reduced mass the stretch of a bond to one of its atoms is too low, by up to about half where that atom is much the lighter. Reactants and products are each at their lowest found, and apart, from runs that aren't among those timed here. Atoms count as bonded within 1.22 times the sum of their covalent radii plus 0.1 Å, and hollows of different stacking aren't told apart.", "search": "The learned potential PET-MAD began 18 scans and 40 guesses with the bonds half made, and refined the lowest, which it also tried at 24 other places. Another learned potential climbed from 32 copies of the lowest tops. DFT tried 3 of the lowest paths, and a lower one may exist. Moves between sites and conformers are taken to be faster than the step. One calculator jumped between all these structures, which is the likely cause of any warning on its trajectory's energy.", "known_errors": ["Against 15 barriers of small molecules on Ru, Rh, Ir and NiAl, derived from measurements (three are those of functionals that match molecular beams, one of them RPBE), the mean absolute error was 0.41 eV (46% of the mean size) in rev-vdW-DF2, 0.50 (55%) in r²SCAN+rVV10, 0.35 (39%) in optB88-vdW and 0.16 (18%) in RPBE. On average rev-vdW-DF2 put the 7 from the gas 0.56 eV (77%) too low, the 5 splittings on the surface 0.29 eV (31%) too low and the 3 recombinations 0.28 eV (22%) too high. In rev-vdW-DF2, 29 differences between them of over 0.2 eV (0.87 on average) were 58% off, and 86% had the right sign. So rev-vdW-DF2 missed our pass mark (0.2 eV and 25%, with differences under 50% off and 85% right in sign). RPBE met it. Trends between faces are barely tested. No measured case had a halogen, a precursor or a large ligand, or was on Mo or a silicide.", "In all 26 whole reactions that were checked against tabulated enthalpies (of metal halides, carbonyls and RuO₄), all four methods put the way from the gaseous precursor to the film too far uphill, by a mean 1.6 to 1.9 eV a molecule (47% to 57% of the mean size). Their spread doesn't show this error, and how it's shared among the steps is unknown.", "A random 162 steps were searched again on PET-MAD alone, about three times as hard and from another seed. In rev-vdW-DF2 its top was over 0.1 eV lower (about 14% of a typical barrier) in 24, and that much higher in 11. Only 10 of the lower ones were converged saddles that lead to the products, and those were at most 0.5 eV lower.", "As a test of the program alone, VASP made r²SCAN+rVV10 single points on the same structures for 1099 steps of smaller fragments without spin. Its barriers differed from our DFT code's by a mean 0.004 eV (0.6% of their mean size), and by at most 0.03."], "outcome": "The top is a saddle that was converged on DFT's forces, with a negative curvature along its mode. DFT relaxations from its two sides gave the structures before and after it. Those could stop at 0.05 eV/Å, so either may be a shelf and no true minimum.", "top_above_the_reactants_eV": {"rev-vdW-DF2": 0.07, "r²SCAN+rVV10": 0.04, "optB88-vdW": 0.05, "RPBE": 0.05, "range": "0.03 eV, of values near zero (0.03 eV without RPBE)"}, "reaction_energy_eV": {"rev-vdW-DF2": -0.27, "r²SCAN+rVV10": -0.31, "optB88-vdW": -0.29, "RPBE": -0.48, "range": "0.21 eV, 62% of their mean size (0.04 eV without RPBE)", "signs": "agree"}, "rates": {"about": "By transition-state theory, at kT/h over the highest in free energy of the top and the two sides, with no tunnelling, diffusion or count of equivalent paths. Where two fragments meet, a constant is per site, and is to be multiplied by both coverages. The adsorbate's atoms vibrate harmonically on a rigid slab, with imaginary modes and those under 50 cm⁻¹ raised to that, which understates the entropy of what is loosely bound.", "°C": [200, 300, 400], "forward": {"rev-vdW-DF2_zero_point_change_to_the_top_eV": -0.01, "rev-vdW-DF2_prefactor_over_the_top_at_300_°C_per_s": "4.0e+12", "log10_rate_constant_per_s": {"rev-vdW-DF2": [12.0, 12.1, 12.2], "r²SCAN+rVV10": [12.3, 12.3, 12.4], "optB88-vdW": [12.1, 12.2, 12.3], "RPBE": [12.2, 12.3, 12.3], "range": [0.3, 0.2, 0.2], "range_without_RPBE": [0.3, 0.2, 0.2]}}, "backward": {"rev-vdW-DF2_zero_point_change_to_the_top_eV": -0.01, "rev-vdW-DF2_prefactor_over_the_top_at_300_°C_per_s": "6.2e+11", "log10_rate_constant_per_s": {"rev-vdW-DF2": [8.3, 8.9, 9.4], "r²SCAN+rVV10": [8.1, 8.8, 9.2], "optB88-vdW": [8.3, 8.9, 9.3], "RPBE": [6.3, 7.3, 7.9], "range": [2.0, 1.6, 1.5], "range_without_RPBE": [0.2, 0.1, 0.2]}}}, "in_rev-vdW-DF2": {"apart": {"Ir(EtCp)(CO)*": "Ir to 3 Ir; C to 1 Ir", "Ir(EtCp)*": "Ir to 3 Ir", "CO*": "C to 1 Ir"}, "along_the_path": {"before": {"eV_against_the_top_on_the_structures_mesh": -0.07, "parting_Ir1–C18_Å": 2.1, "bonded": "Ir to 3 Ir; C to 1 Ir"}, "top": {"eV_against_the_top_on_the_structures_mesh": 0.0, "parting_Ir1–C18_Å": 2.48, "bonded": "Ir to 3 Ir; C to 1 Ir"}, "after": {"eV_against_the_top_on_the_structures_mesh": -0.24, "parting_Ir1–C18_Å": 3.41, "bonded": "Ir to 3 Ir; C to 1 Ir"}}, "at_the_top": {"bonds_to_the_slab_Å": {"Ir1–Ir(s)": [2.54, 2.54, 2.87], "C18–Ir(s)": [1.87]}, "own_bonds_Å": {"C2–C6": 1.52, "Ir1–C9": 2.25, "C6–C9": 1.5, "Ir1–C10": 2.23, "C9–C10": 1.43, "Ir1–C12": 2.22, "C10–C12": 1.45, "Ir1–C14": 2.21, "C12–C14": 1.43, "Ir1–C16": 2.18, "C9–C16": 1.45, "C14–C16": 1.44, "Ir1–C18": 2.48, "C18–O19": 1.17}, "bader_charge_e": 0.22, "bader_charges_e": {"Ir1": 0.31, "C2": 0.02, "C6": 0.06, "C9": -0.05, "C10": -0.09, "C12": -0.07, "C14": -0.07, "C16": -0.1, "C18": 0.89, "O19": -1.11}, "work_function_eV": {"clean": 5.75, "with_it": 4.76}, "d_band_centre_of_the_bonded_atoms_when_clean_eV": -2.13, "largest_move_of_a_slab_atom_Å": 0.29, "wavenumbers_cm-1": "98i 39 52 55 64 82 102 116 150 155 221 245 315 325 341 365 429 448 501 548 561 614 752 806 822 846 870 885 897 972 997 1026 1046 1047 1055 1175 1207 1239 1293 1333 1357 1367 1369 1398 1436 1444 1454 1894 2858 2917 2927 2991 3018 3113 3145 3153 3161", "structure_Å": "Ir1 0.00 0.00 2.10; C2 3.63 -0.54 3.68; H3 4.61 -1.00 3.56; H4 3.63 0.01 4.64; H5 3.50 0.19 2.87; C6 2.53 -1.60 3.64; H7 2.66 -2.31 4.48; H8 2.62 -2.20 2.72; C9 1.14 -1.06 3.72; C10 0.71 0.21 4.21; H11 1.35 1.02 4.54; C12 -0.74 0.26 4.19; H13 -1.35 1.11 4.48; C14 -1.21 -0.98 3.67; H15 -2.25 -1.26 3.49; C16 -0.06 -1.79 3.35; H17 -0.08 -2.80 2.94; C18 0.05 2.47 2.15; O19 0.08 3.02 3.18; Ir(s) -1.46 -0.17 0.03; Ir(s) 1.46 -0.16 0.03; Ir(s) 0.00 2.22 0.29"}}, "notes": ["Whatever has over nine atoms other than H is in a wider cell than the rest. Each energy is taken against its own cell's clean slab."], "run_times": ["a search for a fragment's poses with the learned potential PET-MAD (169 atoms): 1,849 s on 16 vCPUs (AMD EPYC).", "a search for a step's saddles with the learned potential PET-MAD (169 atoms): 2,595 s on 16 vCPUs (AMD EPYC).", "rev-vdW-DF2 search for a saddle and its ends in our DFT code, with the learned potential PET-MAD choosing the steps (169 atoms): 3,441 s on 16 vCPUs (AMD EPYC).", "rev-vdW-DF2 relaxation of a slab in our DFT code (150 atoms): 177 s on 16 vCPUs (AMD EPYC).", "a run of our DFT code that needed more memory, 2 runs (150 to 169 atoms): 260 to 492 s each on 16 vCPUs (AMD EPYC).", "rev-vdW-DF2 single point on a slab in our DFT code, with a search for lower electronic states, 2 runs (150 to 169 atoms): 962 to 1,234 s each on 32 vCPUs (AMD EPYC).", "r²SCAN+rVV10 single point on a slab in our DFT code, with a search for lower electronic states, 2 runs (150 to 169 atoms): 475 to 1,096 s each on 16 vCPUs (AMD EPYC).", "optB88-vdW single point on a slab in our DFT code, with a search for lower electronic states, 2 runs (150 to 169 atoms): 189 to 417 s each on 16 vCPUs (AMD EPYC).", "RPBE single point on a slab in our DFT code, with a search for lower electronic states, 2 runs (150 to 169 atoms): 123 to 387 s each on 16 vCPUs (AMD EPYC).", "rev-vdW-DF2 single point on a slab in our DFT code, with a search for lower electronic states (150 atoms): 111 s on 16 vCPUs (AMD EPYC).", "searches for saddles and their ends with a learned potential, and not DFT (169 atoms): 27 s on one shared H100.", "rev-vdW-DF2 force constants of an adsorbate by finite differences in our DFT code, 4 runs (169 atoms): 2,264 to 2,715 s each on 16 vCPUs (AMD EPYC)."]}